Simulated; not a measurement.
{"series": "Ions by the loss of X from TeHX, in the gas", "what_changes": "the ligand X", "about": "These values are gathered from the members' own records, and the series may have further members that aren't given here. A pair of members is compared in the methods that have both. The methods disagree on it if two put it in opposite orders, each by more than any stated margin, and it's otherwise too close to tell if one is within that margin. Signs are counted likewise. A percentage is null where the mean size is within the margin. Agreement between methods doesn't show that they're right.", "quantities": [{"quantity": "the threshold at 0 K of dissociative attachment, with the electron on what is lost, in eV", "methods_and_checks": ["A threshold is the least energy that an electron has to bring for the parts at rest, with no barrier or resonance calculated, and a negative one means that the step gives out energy. Single points in PySCF, in a triple-zeta basis with diffuse functions (quadruple zeta for CCSD(T)), on ωB97X-D3(BJ) structures, with a shared spin–orbit shift and, unless the value is vertical, zero-point energy. A member may never have been made. Each ion has the lowest form that any start reached. Other isomers weren't searched for, and may lie lower. Thresholds of attachment aren't checked against measurements."], "members": [{"member": "e⁻ + TeHMe → TeH + CH3⁻ (X = Me)", "ωB97M-V": 2.13, "PBE0-D3(BJ)": 2.28, "r²SCAN-D4": 2.16, "B2GP-PLYP-D3(BJ)": 2.18, "CCSD(T)": 2.12}, {"member": "e⁻ + TeHEt → TeH + C2H5⁻ (X = Et)", "ωB97M-V": 2.34, "PBE0-D3(BJ)": 2.49, "r²SCAN-D4": 2.37, "B2GP-PLYP-D3(BJ)": 2.43, "CCSD(T)": 2.35}, {"member": "e⁻ + TeH(iPr) → TeH + iPr⁻ (X = iPr, isopropyl)", "ωB97M-V": 2.3, "PBE0-D3(BJ)": 2.4, "r²SCAN-D4": 2.25, "B2GP-PLYP-D3(BJ)": 2.37, "CCSD(T)": 2.29}, {"member": "e⁻ + TeH(tBu) → TeH + tBu⁻ (X = tBu, tert-butyl)", "ωB97M-V": 2.09, "PBE0-D3(BJ)": 2.14, "r²SCAN-D4": 1.97, "B2GP-PLYP-D3(BJ)": 2.13, "CCSD(T)": 2.05}, {"member": "e⁻ + TeH(CF3) → TeH + CF3⁻ (X = CF3, trifluoromethyl)", "ωB97M-V": 0.35, "PBE0-D3(BJ)": 0.58, "r²SCAN-D4": 0.52, "B2GP-PLYP-D3(BJ)": 0.42, "CCSD(T)": 0.38}, {"member": "e⁻ + TeH(vinyl) → TeH + C2H3⁻ (X = vinyl, vinyl)", "ωB97M-V": 1.85, "PBE0-D3(BJ)": 2.05, "r²SCAN-D4": 1.95, "B2GP-PLYP-D3(BJ)": 1.97, "CCSD(T)": 1.89}, {"member": "e⁻ + TeHPh → TeH + Ph⁻ (X = Ph)", "ωB97M-V": 1.52, "PBE0-D3(BJ)": 1.72, "r²SCAN-D4": 1.6, "B2GP-PLYP-D3(BJ)": 1.66, "CCSD(T)": 1.56}, {"member": "e⁻ + TeH(SiH3) → TeH + SiH3⁻ (X = SiH3, silyl)", "ωB97M-V": 1.18, "PBE0-D3(BJ)": 1.31, "r²SCAN-D4": 1.25, "B2GP-PLYP-D3(BJ)": 1.38, "CCSD(T)": 1.21}, {"member": "e⁻ + TeH(SiMe3) → TeH + SiMe3⁻ (X = SiMe3, trimethylsilyl)", "ωB97M-V": 2.02, "PBE0-D3(BJ)": 2.18, "r²SCAN-D4": 2.1, "B2GP-PLYP-D3(BJ)": 2.15, "CCSD(T)": 1.97}, {"member": "e⁻ + TeHF → TeH + F⁻ (X = F)", "ωB97M-V": 0.02, "PBE0-D3(BJ)": 0.06, "r²SCAN-D4": 0.07, "B2GP-PLYP-D3(BJ)": -0.04, "CCSD(T)": 0.07}, {"member": "e⁻ + TeHCl → TeH + Cl⁻ (X = Cl)", "ωB97M-V": -1.12, "PBE0-D3(BJ)": -1.01, "r²SCAN-D4": -1.08, "B2GP-PLYP-D3(BJ)": -1.11, "CCSD(T)": -1.08}, {"member": "e⁻ + TeHBr → TeH + Br⁻ (X = Br)", "ωB97M-V": -1.3, "PBE0-D3(BJ)": -1.17, "r²SCAN-D4": -1.25, "B2GP-PLYP-D3(BJ)": -1.25, "CCSD(T)": -1.28}, {"member": "e⁻ + TeHI → TeH + I⁻ (X = I)", "ωB97M-V": -1.47, "PBE0-D3(BJ)": -1.32, "r²SCAN-D4": -1.42, "B2GP-PLYP-D3(BJ)": -1.36, "CCSD(T)": -1.43}, {"member": "e⁻ + TeH(NCO) → TeH + NCO⁻ (X = NCO, isocyanato)", "ωB97M-V": -1.13, "PBE0-D3(BJ)": -0.99, "r²SCAN-D4": -1.04, "B2GP-PLYP-D3(BJ)": -1.1, "CCSD(T)": -1.15}, {"member": "e⁻ + TeH(NHMe) → TeH + NHMe⁻ (X = NHMe, methylamido)", "ωB97M-V": 1.45, "PBE0-D3(BJ)": 1.55, "r²SCAN-D4": 1.44, "B2GP-PLYP-D3(BJ)": 1.5, "CCSD(T)": 1.46}, {"member": "e⁻ + TeH(NHtBu) → TeH + NHtBu⁻ (X = NHtBu, tert-butylamido)", "ωB97M-V": 1.18, "PBE0-D3(BJ)": 1.29, "r²SCAN-D4": 1.12, "B2GP-PLYP-D3(BJ)": 1.22, "CCSD(T)": 1.16}, {"member": "e⁻ + TeH(NMe2) → TeH + NMe2⁻ (X = NMe2, dimethylamido)", "ωB97M-V": 1.15, "PBE0-D3(BJ)": 1.19, "r²SCAN-D4": 1.04, "B2GP-PLYP-D3(BJ)": 1.21, "CCSD(T)": 1.19}, {"member": "e⁻ + TeH(NEtMe) → TeH + NEtMe⁻ (X = NEtMe, ethylmethylamido)", "ωB97M-V": 1.03, "PBE0-D3(BJ)": 1.08, "r²SCAN-D4": 0.92, "B2GP-PLYP-D3(BJ)": 1.08, "CCSD(T)": 1.06}, {"member": "e⁻ + TeH(NEt2) → TeH + NEt2⁻ (X = NEt2, diethylamido)", "ωB97M-V": 0.92, "PBE0-D3(BJ)": 0.98, "r²SCAN-D4": 0.8, "B2GP-PLYP-D3(BJ)": 0.98, "CCSD(T)": 0.94}, {"member": "e⁻ + TeH(NiPr2) → TeH + NiPr2⁻ (X = NiPr2, diisopropylamido)", "ωB97M-V": 0.84, "PBE0-D3(BJ)": 0.93, "r²SCAN-D4": 0.72, "B2GP-PLYP-D3(BJ)": 0.9, "CCSD(T)": 0.81}, {"member": "e⁻ + TeH(hmds) → TeH + hmds⁻ (X = hmds, bis(trimethylsilyl)amido)", "ωB97M-V": -0.33, "PBE0-D3(BJ)": -0.18, "r²SCAN-D4": -0.39, "B2GP-PLYP-D3(BJ)": -0.22}, {"member": "e⁻ + TeH(OMe) → TeH + OCH3⁻ (X = OMe, methoxo)", "ωB97M-V": 0.46, "PBE0-D3(BJ)": 0.48, "r²SCAN-D4": 0.42, "B2GP-PLYP-D3(BJ)": 0.5, "CCSD(T)": 0.53}, {"member": "e⁻ + TeH(OEt) → TeH + OEt⁻ (X = OEt, ethoxo)", "ωB97M-V": 0.38, "PBE0-D3(BJ)": 0.4, "r²SCAN-D4": 0.32, "B2GP-PLYP-D3(BJ)": 0.42, "CCSD(T)": 0.44}, {"member": "e⁻ + TeH(OtBu) → TeH + OtBu⁻ (X = OtBu, tert-butoxo)", "ωB97M-V": 0.25, "PBE0-D3(BJ)": 0.32, "r²SCAN-D4": 0.21, "B2GP-PLYP-D3(BJ)": 0.3, "CCSD(T)": 0.28}, {"member": "e⁻ + TeH(OSiMe3) → TeH + OSiMe3⁻ (X = OSiMe3, trimethylsiloxo)", "ωB97M-V": -0.31, "PBE0-D3(BJ)": -0.21, "r²SCAN-D4": -0.32, "B2GP-PLYP-D3(BJ)": -0.26, "CCSD(T)": -0.32}, {"member": "e⁻ + TeH(SH) → TeH + SH⁻ (X = SH, sulfanyl)", "ωB97M-V": -0.18, "PBE0-D3(BJ)": -0.03, "r²SCAN-D4": -0.12, "B2GP-PLYP-D3(BJ)": -0.12, "CCSD(T)": -0.18}, {"member": "e⁻ + TeH(SMe) → TeH + SMe⁻ (X = SMe, methanethiolato)", "ωB97M-V": 0.21, "PBE0-D3(BJ)": 0.39, "r²SCAN-D4": 0.31, "B2GP-PLYP-D3(BJ)": 0.3, "CCSD(T)": 0.22}], "agreement": {"margin": 0.05, "all methods": {"on_each_member's_sign": {"agree": 25, "disagree": 0, "too_close_to_tell": 2}, "on_each_pair's_order": {"agree": 336, "disagree": 4, "too_close_to_tell": 11}}, "PBE0-D3(BJ) against ωB97M-V": {"on_each_member's_sign": {"agree": 25, "disagree": 0, "too_close_to_tell": 2}, "on_each_pair's_order": {"agree": 338, "disagree": 1, "too_close_to_tell": 12}, "mean_difference": 0.114, "mean_absolute_difference_as_percent_of_the_mean_size": 10.4, "mean_absolute_difference_in_changes_between_members_as_percent_of_their_mean_size": 5.0}, "r²SCAN-D4 against ωB97M-V": {"on_each_member's_sign": {"agree": 26, "disagree": 0, "too_close_to_tell": 1}, "on_each_pair's_order": {"agree": 338, "disagree": 2, "too_close_to_tell": 11}, "mean_difference": 0.00333, "mean_absolute_difference_as_percent_of_the_mean_size": 6.5, "mean_absolute_difference_in_changes_between_members_as_percent_of_their_mean_size": 7.1}, "B2GP-PLYP-D3(BJ) against ωB97M-V": {"on_each_member's_sign": {"agree": 26, "disagree": 0, "too_close_to_tell": 1}, "on_each_pair's_order": {"agree": 340, "disagree": 0, "too_close_to_tell": 11}, "mean_difference": 0.067, "mean_absolute_difference_as_percent_of_the_mean_size": 6.5, "mean_absolute_difference_in_changes_between_members_as_percent_of_their_mean_size": 3.8}, "CCSD(T) against ωB97M-V": {"on_each_member's_sign": {"agree": 25, "disagree": 0, "too_close_to_tell": 1}, "on_each_pair's_order": {"agree": 317, "disagree": 0, "too_close_to_tell": 8}, "mean_difference": 0.0146, "mean_absolute_difference_as_percent_of_the_mean_size": 2.6, "mean_absolute_difference_in_changes_between_members_as_percent_of_their_mean_size": 2.7}}}, {"quantity": "the threshold at 0 K of dissociative ionisation, in eV", "methods_and_checks": ["A threshold is the least energy that an electron has to bring for the parts at rest, with no barrier or resonance calculated, and a negative one means that the step gives out energy. Single points in PySCF, in a triple-zeta basis with diffuse functions (quadruple zeta for CCSD(T)), on ωB97X-D3(BJ) structures, with a shared spin–orbit shift and, unless the value is vertical, zero-point energy. A member may never have been made. Each ion has the lowest form that any start reached. Other isomers weren't searched for, and may lie lower. The check that follows covers only the members that are marked as within it. On 16 measured thresholds of dissociative ionisation (of halomethanes, three hydrides and three carbonyls), ωB97M-V is off by a mean of 0.25 eV (2.1%), which passes the limit of 3% that was set beforehand, as do its trends."], "members": [{"member": "e⁻ + TeHMe → TeH⁺ + CH3 + 2 e⁻ (X = Me)", "ωB97M-V": 11.25, "PBE0-D3(BJ)": 11.26, "r²SCAN-D4": 11.08, "B2GP-PLYP-D3(BJ)": 11.12, "CCSD(T)": 11.17}, {"member": "e⁻ + TeHEt → TeH⁺ + C2H5 + 2 e⁻ (X = Et)", "ωB97M-V": 11.16, "PBE0-D3(BJ)": 11.16, "r²SCAN-D4": 10.99, "B2GP-PLYP-D3(BJ)": 11.07, "CCSD(T)": 11.12}, {"member": "e⁻ + TeH(iPr) → TeH⁺ + iPr + 2 e⁻ (X = iPr, isopropyl)", "ωB97M-V": 11.07, "PBE0-D3(BJ)": 11.05, "r²SCAN-D4": 10.88, "B2GP-PLYP-D3(BJ)": 11.01, "CCSD(T)": 11.06}, {"member": "e⁻ + TeH(tBu) → TeH⁺ + tBu + 2 e⁻ (X = tBu, tert-butyl)", "ωB97M-V": 11.01, "PBE0-D3(BJ)": 10.96, "r²SCAN-D4": 10.8, "B2GP-PLYP-D3(BJ)": 10.97, "CCSD(T)": 11.03}, {"member": "e⁻ + TeH(CF3) → TeH⁺ + CF3 + 2 e⁻ (X = CF3, trifluoromethyl)", "ωB97M-V": 11.25, "PBE0-D3(BJ)": 11.14, "r²SCAN-D4": 11.08, "B2GP-PLYP-D3(BJ)": 11.06, "CCSD(T)": 11.15}, {"member": "e⁻ + TeH(vinyl) → TeH⁺ + C2H3 + 2 e⁻ (X = vinyl, vinyl)", "ωB97M-V": 11.61, "PBE0-D3(BJ)": 11.63, "r²SCAN-D4": 11.47, "B2GP-PLYP-D3(BJ)": 11.56, "CCSD(T)": 11.56}, {"member": "e⁻ + TeHPh → TeH⁺ + Ph + 2 e⁻ (X = Ph)", "ωB97M-V": 11.71, "PBE0-D3(BJ)": 11.69, "r²SCAN-D4": 11.51, "B2GP-PLYP-D3(BJ)": 11.71, "CCSD(T)": 11.68}, {"member": "e⁻ + TeH(SiH3) → TeH⁺ + SiH3 + 2 e⁻ (X = SiH3, silyl)", "ωB97M-V": 11.7, "PBE0-D3(BJ)": 11.69, "r²SCAN-D4": 11.58, "B2GP-PLYP-D3(BJ)": 11.61, "CCSD(T)": 11.59}, {"member": "e⁻ + TeH(SiMe3) → TeH⁺ + SiMe3 + 2 e⁻ (X = SiMe3, trimethylsilyl)", "ωB97M-V": 12.01, "PBE0-D3(BJ)": 11.95, "r²SCAN-D4": 11.84, "B2GP-PLYP-D3(BJ)": 11.91, "CCSD(T)": 11.88}, {"member": "e⁻ + TeHF → TeH⁺ + F + 2 e⁻ (X = F)", "ωB97M-V": 12.42, "PBE0-D3(BJ)": 12.34, "r²SCAN-D4": 12.41, "B2GP-PLYP-D3(BJ)": 12.3, "CCSD(T)": 12.41}, {"member": "e⁻ + TeHCl → TeH⁺ + Cl + 2 e⁻ (X = Cl)", "ωB97M-V": 11.53, "PBE0-D3(BJ)": 11.57, "r²SCAN-D4": 11.54, "B2GP-PLYP-D3(BJ)": 11.39, "CCSD(T)": 11.44}, {"member": "e⁻ + TeHBr → TeH⁺ + Br + 2 e⁻ (X = Br)", "ωB97M-V": 11.0, "PBE0-D3(BJ)": 11.15, "r²SCAN-D4": 11.13, "B2GP-PLYP-D3(BJ)": 10.97, "CCSD(T)": 10.98}, {"member": "e⁻ + TeHI → TeH⁺ + I + 2 e⁻ (X = I)", "ωB97M-V": 10.52, "PBE0-D3(BJ)": 10.71, "r²SCAN-D4": 10.64, "B2GP-PLYP-D3(BJ)": 10.54, "CCSD(T)": 10.51}, {"member": "e⁻ + TeH(NCO) → TeH⁺ + NCO + 2 e⁻ (X = NCO, isocyanato)", "ωB97M-V": 11.42, "PBE0-D3(BJ)": 11.48, "r²SCAN-D4": 11.37, "B2GP-PLYP-D3(BJ)": 11.48, "CCSD(T)": 11.42}, {"member": "e⁻ + TeH(NHMe) → TeH⁺ + NHMe + 2 e⁻ (X = NHMe, methylamido)", "ωB97M-V": 10.91, "PBE0-D3(BJ)": 10.88, "r²SCAN-D4": 10.74, "B2GP-PLYP-D3(BJ)": 10.84, "CCSD(T)": 10.9}, {"member": "e⁻ + TeH(NHtBu) → TeH⁺ + NHtBu + 2 e⁻ (X = NHtBu, tert-butylamido)", "ωB97M-V": 10.98, "PBE0-D3(BJ)": 10.96, "r²SCAN-D4": 10.81, "B2GP-PLYP-D3(BJ)": 10.93, "CCSD(T)": 10.97}, {"member": "e⁻ + TeH(NMe2) → TeH⁺ + NMe2 + 2 e⁻ (X = NMe2, dimethylamido)", "ωB97M-V": 10.68, "PBE0-D3(BJ)": 10.64, "r²SCAN-D4": 10.5, "B2GP-PLYP-D3(BJ)": 10.65, "CCSD(T)": 10.7}, {"member": "e⁻ + TeH(NEtMe) → TeH⁺ + NEtMe + 2 e⁻ (X = NEtMe, ethylmethylamido)", "ωB97M-V": 10.66, "PBE0-D3(BJ)": 10.63, "r²SCAN-D4": 10.48, "B2GP-PLYP-D3(BJ)": 10.64, "CCSD(T)": 10.69}, {"member": "e⁻ + TeH(NEt2) → TeH⁺ + NEt2 + 2 e⁻ (X = NEt2, diethylamido)", "ωB97M-V": 10.65, "PBE0-D3(BJ)": 10.62, "r²SCAN-D4": 10.46, "B2GP-PLYP-D3(BJ)": 10.63, "CCSD(T)": 10.67}, {"member": "e⁻ + TeH(NiPr2) → TeH⁺ + NiPr2 + 2 e⁻ (X = NiPr2, diisopropylamido)", "ωB97M-V": 10.64, "PBE0-D3(BJ)": 10.62, "r²SCAN-D4": 10.43, "B2GP-PLYP-D3(BJ)": 10.62, "CCSD(T)": 10.63}, {"member": "e⁻ + TeH(hmds) → TeH⁺ + hmds + 2 e⁻ (X = hmds, bis(trimethylsilyl)amido)", "ωB97M-V": 11.34, "PBE0-D3(BJ)": 11.32, "r²SCAN-D4": 11.11, "B2GP-PLYP-D3(BJ)": 11.39}, {"member": "e⁻ + TeH(OMe) → TeH⁺ + OCH3 + 2 e⁻ (X = OMe, methoxo)", "ωB97M-V": 10.99, "PBE0-D3(BJ)": 10.92, "r²SCAN-D4": 10.87, "B2GP-PLYP-D3(BJ)": 10.98, "CCSD(T)": 11.07}, {"member": "e⁻ + TeH(OEt) → TeH⁺ + OEt + 2 e⁻ (X = OEt, ethoxo)", "note": "OEt keeps 1 imaginary mode, of up to 64i cm⁻¹, which pushing the atoms that way didn't remove.", "ωB97M-V": 10.99, "PBE0-D3(BJ)": 10.92, "r²SCAN-D4": 10.87, "B2GP-PLYP-D3(BJ)": 11.01, "CCSD(T)": 11.09}, {"member": "e⁻ + TeH(OtBu) → TeH⁺ + OtBu + 2 e⁻ (X = OtBu, tert-butoxo)", "ωB97M-V": 11.1, "PBE0-D3(BJ)": 11.04, "r²SCAN-D4": 10.98, "B2GP-PLYP-D3(BJ)": 11.11, "CCSD(T)": 11.16}, {"member": "e⁻ + TeH(OSiMe3) → TeH⁺ + OSiMe3 + 2 e⁻ (X = OSiMe3, trimethylsiloxo)", "ωB97M-V": 11.65, "PBE0-D3(BJ)": 11.59, "r²SCAN-D4": 11.51, "B2GP-PLYP-D3(BJ)": 11.69, "CCSD(T)": 11.72}, {"member": "e⁻ + TeH(SH) → TeH⁺ + SH + 2 e⁻ (X = SH, sulfanyl)", "ωB97M-V": 11.15, "PBE0-D3(BJ)": 11.22, "r²SCAN-D4": 11.15, "B2GP-PLYP-D3(BJ)": 11.04, "CCSD(T)": 11.06}, {"member": "e⁻ + TeH(SMe) → TeH⁺ + SMe + 2 e⁻ (X = SMe, methanethiolato)", "ωB97M-V": 11.07, "PBE0-D3(BJ)": 11.14, "r²SCAN-D4": 11.07, "B2GP-PLYP-D3(BJ)": 11.0, "CCSD(T)": 11.02}], "agreement": {"margin": 0.05, "all methods": {"on_each_member's_sign": {"agree": 27, "disagree": 0}, "on_each_pair's_order": {"agree": 273, "disagree": 21, "too_close_to_tell": 57}}, "PBE0-D3(BJ) against ωB97M-V": {"on_each_member's_sign": {"agree": 27, "disagree": 0}, "on_each_pair's_order": {"agree": 309, "disagree": 7, "too_close_to_tell": 35}, "mean_difference": -0.00704, "mean_absolute_difference_as_percent_of_the_mean_size": 0.5, "mean_absolute_difference_in_changes_between_members_as_percent_of_their_mean_size": 14.5}, "r²SCAN-D4 against ωB97M-V": {"on_each_member's_sign": {"agree": 27, "disagree": 0}, "on_each_pair's_order": {"agree": 296, "disagree": 12, "too_close_to_tell": 43}, "mean_difference": -0.117, "mean_absolute_difference_as_percent_of_the_mean_size": 1.2, "mean_absolute_difference_in_changes_between_members_as_percent_of_their_mean_size": 20.7}, "B2GP-PLYP-D3(BJ) against ωB97M-V": {"on_each_member's_sign": {"agree": 27, "disagree": 0}, "on_each_pair's_order": {"agree": 303, "disagree": 1, "too_close_to_tell": 47}, "mean_difference": -0.0459, "mean_absolute_difference_as_percent_of_the_mean_size": 0.5, "mean_absolute_difference_in_changes_between_members_as_percent_of_their_mean_size": 14.4}, "CCSD(T) against ωB97M-V": {"on_each_member's_sign": {"agree": 26, "disagree": 0}, "on_each_pair's_order": {"agree": 277, "disagree": 1, "too_close_to_tell": 47}, "mean_difference": -0.0173, "mean_absolute_difference_as_percent_of_the_mean_size": 0.4, "mean_absolute_difference_in_changes_between_members_as_percent_of_their_mean_size": 13.5}}}, {"quantity": "the threshold at 0 K of dissociative attachment, with the electron on what remains, in eV", "methods_and_checks": ["A threshold is the least energy that an electron has to bring for the parts at rest, with no barrier or resonance calculated, and a negative one means that the step gives out energy. Single points in PySCF, in a triple-zeta basis with diffuse functions (quadruple zeta for CCSD(T)), on ωB97X-D3(BJ) structures, with a shared spin–orbit shift and, unless the value is vertical, zero-point energy. A member may never have been made. Each ion has the lowest form that any start reached. Other isomers weren't searched for, and may lie lower. Thresholds of attachment aren't checked against measurements."], "members": [{"member": "e⁻ + TeHMe → TeH⁻ + CH3 (X = Me)", "ωB97M-V": 0.21, "PBE0-D3(BJ)": 0.22, "r²SCAN-D4": 0.04, "B2GP-PLYP-D3(BJ)": 0.2, "CCSD(T)": 0.17}, {"member": "e⁻ + TeHEt → TeH⁻ + C2H5 (X = Et)", "ωB97M-V": 0.13, "PBE0-D3(BJ)": 0.12, "r²SCAN-D4": -0.06, "B2GP-PLYP-D3(BJ)": 0.15, "CCSD(T)": 0.12}, {"member": "e⁻ + TeH(iPr) → TeH⁻ + iPr (X = iPr, isopropyl)", "ωB97M-V": 0.03, "PBE0-D3(BJ)": 0.01, "r²SCAN-D4": -0.16, "B2GP-PLYP-D3(BJ)": 0.09, "CCSD(T)": 0.06}, {"member": "e⁻ + TeH(tBu) → TeH⁻ + tBu (X = tBu, tert-butyl)", "ωB97M-V": -0.02, "PBE0-D3(BJ)": -0.09, "r²SCAN-D4": -0.25, "B2GP-PLYP-D3(BJ)": 0.05, "CCSD(T)": 0.03}, {"member": "e⁻ + TeH(CF3) → TeH⁻ + CF3 (X = CF3, trifluoromethyl)", "ωB97M-V": 0.21, "PBE0-D3(BJ)": 0.09, "r²SCAN-D4": 0.03, "B2GP-PLYP-D3(BJ)": 0.14, "CCSD(T)": 0.15}, {"member": "e⁻ + TeH(vinyl) → TeH⁻ + C2H3 (X = vinyl, vinyl)", "ωB97M-V": 0.58, "PBE0-D3(BJ)": 0.59, "r²SCAN-D4": 0.42, "B2GP-PLYP-D3(BJ)": 0.64, "CCSD(T)": 0.56}, {"member": "e⁻ + TeHPh → TeH⁻ + Ph (X = Ph)", "ωB97M-V": 0.68, "PBE0-D3(BJ)": 0.65, "r²SCAN-D4": 0.46, "B2GP-PLYP-D3(BJ)": 0.79, "CCSD(T)": 0.68}, {"member": "e⁻ + TeH(SiH3) → TeH⁻ + SiH3 (X = SiH3, silyl)", "ωB97M-V": 0.66, "PBE0-D3(BJ)": 0.64, "r²SCAN-D4": 0.53, "B2GP-PLYP-D3(BJ)": 0.69, "CCSD(T)": 0.59}, {"member": "e⁻ + TeH(SiMe3) → TeH⁻ + SiMe3 (X = SiMe3, trimethylsilyl)", "ωB97M-V": 0.97, "PBE0-D3(BJ)": 0.91, "r²SCAN-D4": 0.79, "B2GP-PLYP-D3(BJ)": 0.99, "CCSD(T)": 0.88}, {"member": "e⁻ + TeHF → TeH⁻ + F (X = F)", "ωB97M-V": 1.38, "PBE0-D3(BJ)": 1.29, "r²SCAN-D4": 1.37, "B2GP-PLYP-D3(BJ)": 1.38, "CCSD(T)": 1.41}, {"member": "e⁻ + TeHCl → TeH⁻ + Cl (X = Cl)", "ωB97M-V": 0.49, "PBE0-D3(BJ)": 0.53, "r²SCAN-D4": 0.5, "B2GP-PLYP-D3(BJ)": 0.47, "CCSD(T)": 0.44}, {"member": "e⁻ + TeHBr → TeH⁻ + Br (X = Br)", "ωB97M-V": -0.04, "PBE0-D3(BJ)": 0.11, "r²SCAN-D4": 0.08, "B2GP-PLYP-D3(BJ)": 0.05, "CCSD(T)": -0.02}, {"member": "e⁻ + TeHI → TeH⁻ + I (X = I)", "ωB97M-V": -0.52, "PBE0-D3(BJ)": -0.34, "r²SCAN-D4": -0.41, "B2GP-PLYP-D3(BJ)": -0.38, "CCSD(T)": -0.49}, {"member": "e⁻ + TeH(NCO) → TeH⁻ + NCO (X = NCO, isocyanato)", "ωB97M-V": 0.39, "PBE0-D3(BJ)": 0.44, "r²SCAN-D4": 0.32, "B2GP-PLYP-D3(BJ)": 0.56, "CCSD(T)": 0.42}, {"member": "e⁻ + TeH(NHMe) → TeH⁻ + NHMe (X = NHMe, methylamido)", "ωB97M-V": -0.13, "PBE0-D3(BJ)": -0.16, "r²SCAN-D4": -0.3, "B2GP-PLYP-D3(BJ)": -0.08, "CCSD(T)": -0.1}, {"member": "e⁻ + TeH(NHtBu) → TeH⁻ + NHtBu (X = NHtBu, tert-butylamido)", "ωB97M-V": -0.06, "PBE0-D3(BJ)": -0.09, "r²SCAN-D4": -0.24, "B2GP-PLYP-D3(BJ)": 0.01, "CCSD(T)": -0.03}, {"member": "e⁻ + TeH(NMe2) → TeH⁻ + NMe2 (X = NMe2, dimethylamido)", "ωB97M-V": -0.36, "PBE0-D3(BJ)": -0.4, "r²SCAN-D4": -0.55, "B2GP-PLYP-D3(BJ)": -0.27, "CCSD(T)": -0.3}, {"member": "e⁻ + TeH(NEtMe) → TeH⁻ + NEtMe (X = NEtMe, ethylmethylamido)", "ωB97M-V": -0.38, "PBE0-D3(BJ)": -0.41, "r²SCAN-D4": -0.57, "B2GP-PLYP-D3(BJ)": -0.29, "CCSD(T)": -0.31}, {"member": "e⁻ + TeH(NEt2) → TeH⁻ + NEt2 (X = NEt2, diethylamido)", "ωB97M-V": -0.39, "PBE0-D3(BJ)": -0.42, "r²SCAN-D4": -0.59, "B2GP-PLYP-D3(BJ)": -0.29, "CCSD(T)": -0.33}, {"member": "e⁻ + TeH(NiPr2) → TeH⁻ + NiPr2 (X = NiPr2, diisopropylamido)", "ωB97M-V": -0.39, "PBE0-D3(BJ)": -0.42, "r²SCAN-D4": -0.62, "B2GP-PLYP-D3(BJ)": -0.3, "CCSD(T)": -0.37}, {"member": "e⁻ + TeH(hmds) → TeH⁻ + hmds (X = hmds, bis(trimethylsilyl)amido)", "ωB97M-V": 0.31, "PBE0-D3(BJ)": 0.27, "r²SCAN-D4": 0.07, "B2GP-PLYP-D3(BJ)": 0.47}, {"member": "e⁻ + TeH(OMe) → TeH⁻ + OCH3 (X = OMe, methoxo)", "ωB97M-V": -0.05, "PBE0-D3(BJ)": -0.13, "r²SCAN-D4": -0.18, "B2GP-PLYP-D3(BJ)": 0.06, "CCSD(T)": 0.07}, {"member": "e⁻ + TeH(OEt) → TeH⁻ + OEt (X = OEt, ethoxo)", "note": "OEt keeps 1 imaginary mode, of up to 64i cm⁻¹, which pushing the atoms that way didn't remove.", "ωB97M-V": -0.05, "PBE0-D3(BJ)": -0.12, "r²SCAN-D4": -0.17, "B2GP-PLYP-D3(BJ)": 0.09, "CCSD(T)": 0.09}, {"member": "e⁻ + TeH(OtBu) → TeH⁻ + OtBu (X = OtBu, tert-butoxo)", "ωB97M-V": 0.06, "PBE0-D3(BJ)": -0.01, "r²SCAN-D4": -0.07, "B2GP-PLYP-D3(BJ)": 0.19, "CCSD(T)": 0.17}, {"member": "e⁻ + TeH(OSiMe3) → TeH⁻ + OSiMe3 (X = OSiMe3, trimethylsiloxo)", "ωB97M-V": 0.61, "PBE0-D3(BJ)": 0.55, "r²SCAN-D4": 0.46, "B2GP-PLYP-D3(BJ)": 0.76, "CCSD(T)": 0.72}, {"member": "e⁻ + TeH(SH) → TeH⁻ + SH (X = SH, sulfanyl)", "ωB97M-V": 0.11, "PBE0-D3(BJ)": 0.18, "r²SCAN-D4": 0.1, "B2GP-PLYP-D3(BJ)": 0.12, "CCSD(T)": 0.07}, {"member": "e⁻ + TeH(SMe) → TeH⁻ + SMe (X = SMe, methanethiolato)", "ωB97M-V": 0.04, "PBE0-D3(BJ)": 0.1, "r²SCAN-D4": 0.02, "B2GP-PLYP-D3(BJ)": 0.08, "CCSD(T)": 0.02}], "agreement": {"margin": 0.05, "all methods": {"on_each_member's_sign": {"agree": 16, "disagree": 5, "too_close_to_tell": 6}, "on_each_pair's_order": {"agree": 272, "disagree": 20, "too_close_to_tell": 59}}, "PBE0-D3(BJ) against ωB97M-V": {"on_each_member's_sign": {"agree": 20, "disagree": 0, "too_close_to_tell": 7}, "on_each_pair's_order": {"agree": 306, "disagree": 7, "too_close_to_tell": 38}, "mean_difference": -0.0133, "mean_absolute_difference_as_percent_of_the_mean_size": 16.2, "mean_absolute_difference_in_changes_between_members_as_percent_of_their_mean_size": 14.6}, "r²SCAN-D4 against ωB97M-V": {"on_each_member's_sign": {"agree": 17, "disagree": 2, "too_close_to_tell": 8}, "on_each_pair's_order": {"agree": 294, "disagree": 12, "too_close_to_tell": 45}, "mean_difference": -0.128, "mean_absolute_difference_as_percent_of_the_mean_size": 42.5, "mean_absolute_difference_in_changes_between_members_as_percent_of_their_mean_size": 21.1}, "B2GP-PLYP-D3(BJ) against ωB97M-V": {"on_each_member's_sign": {"agree": 20, "disagree": 0, "too_close_to_tell": 7}, "on_each_pair's_order": {"agree": 303, "disagree": 1, "too_close_to_tell": 47}, "mean_difference": 0.0704, "mean_absolute_difference_as_percent_of_the_mean_size": 22.7, "mean_absolute_difference_in_changes_between_members_as_percent_of_their_mean_size": 13.9}, "CCSD(T) against ωB97M-V": {"on_each_member's_sign": {"agree": 19, "disagree": 0, "too_close_to_tell": 7}, "on_each_pair's_order": {"agree": 277, "disagree": 1, "too_close_to_tell": 47}, "mean_difference": 0.0208, "mean_absolute_difference_as_percent_of_the_mean_size": 15.0, "mean_absolute_difference_in_changes_between_members_as_percent_of_their_mean_size": 13.7}}}]}